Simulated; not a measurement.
{"formula": "Pr(ClO3)3·2H2O", "space_group": "P2_12_12_1", "property": "Bader charges", "method": {"name": "r²SCAN+rVV10, with Bader's analysis of the density", "program": "our DFT code", "known_error": "In our tests on ten compounds of lanthanides with 4f in the core, our DFT code's charge on the lanthanide was 0.03 to 0.08 e higher than VASP's, and no other element's differed by more."}, "notes": ["Sites are numbered by element in the order of the structure's list, and are given only where an element's atoms differ by 0.05 e or more.", "A Bader charge is not an oxidation state: in a salt it's usually smaller, and in an alloy it also counts how the atoms share the space.", "Our own script averages the atoms' charges, and gives any maximum of the density on a bond between two like atoms of a non-metal or metalloid to those atoms.", "The remaining notes are on the crystal's structure and ground state.", "Pr is calculated as trivalent, with its 4f electrons held in the core, so their moment and levels are left out. Its PAW file is pslibrary's, regenerated with an added f projector that was set by agreement with VASP.", "Pr's filled 4f level can really lie above the anions' bands, and narrow the gap greatly.", "The gap in r²SCAN+rVV10 is usually too narrow, unless a real 4f level lies inside it."], "structure": {"cell": {"a": 5.771, "b": 12.261, "c": 12.909}, "sites": [["Pr", "4a", 0.2433, 0.0032, 0.2376], ["H", "4a", 0.0617, 0.1278, 0.5508], ["H", "4a", 0.0607, 0.8826, 0.4412], ["H", "4a", 0.1898, 0.0767, 0.9668], ["H", "4a", 0.2114, 0.81, 0.0762], ["Cl", "4a", 0.2194, 0.6961, 0.7672], ["Cl", "4a", 0.2392, 0.6305, 0.3973], ["Cl", "4a", 0.2574, 0.5772, 0.0955], ["O", "4a", 0.0047, 0.3975, 0.6345], ["O", "4a", 0.0193, 0.5643, 0.4128], ["O", "4a", 0.0467, 0.3547, 0.2657], ["O", "4a", 0.0632, 0.6217, 0.7084], ["O", "4a", 0.0809, 0.4556, 0.8757], ["O", "4a", 0.0983, 0.5982, 0.1857], ["O", "4a", 0.2039, 0.1236, 0.5914], ["O", "4a", 0.2028, 0.6626, 0.0179], ["O", "4a", 0.1856, 0.9293, 0.4164], ["O", "4a", 0.2034, 0.32, 0.9974], ["O", "4a", 0.2377, 0.7952, 0.7018]], "relaxed_in": "r²SCAN+rVV10", "starting_structure": "a calculated one from the Materials Project"}, "values": {"mean_charges_e": {"Pr": 2.41, "H": 0.64, "Cl": 2.24, "O": -1.06}, "charges_of_unlike_sites_e": {"Cl1": 2.31, "Cl2": 2.19, "Cl3": 2.22, "O1": -1.02, "O2": -0.98, "O3": -1.06, "O4": -1.03, "O5": -1.02, "O6": -1.02, "O7": -1.25, "O8": -1.0, "O9": -1.25, "O10": -1.01, "O11": -1.03}, "mean_basin_volumes_Å3": {"Pr": 16.2, "H": 2.0, "Cl": 11.6, "O": 15.4}}, "ground_state": {"method": "r²SCAN+rVV10", "program": "our DFT code", "energy_above_hull_meV_per_atom": 76, "magnetic_order_without_4f_moments": "none"}, "run_times": {"this_property": ["Our DFT code, r²SCAN+rVV10 single point with Bader charges (76 atoms, 63 k-points): 95 s on 16 vCPUs (AMD EPYC)."]}}